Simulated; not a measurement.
{"formula": "Er3Ni19B10", "space_group": "C2/m", "property": "orbital make-up of the electronic states", "method": {"name": "r²SCAN, with Löwdin's projections of the states", "program": "our DFT code", "known_error": "In our tests on 61 crystals, our DFT code and VASP agreed within 0.05 eV on a centre and 1 point on a share nine times in ten, but another choice of orbitals often changes a share by 10 to 60% of itself, and typically moves a centre by 0.1 eV, or by 0.3 for an early metal's d and 0.7 for a metal's p."}, "notes": ["Our DFT code projects the states on free atoms' orbitals, made orthogonal by Löwdin's method, and our own script averages over energy, so counts and shares are approximate.", "A shell's centre is the mean energy of the middle 80% of its filled states, over all its element's atoms, and its marks are the means around their 10% and 90% points. Its count includes its share of the bonds, so a formally empty shell has one too.", "Energies are from the Fermi level, and states are counted down to −12 eV, or −17 for Er 5d and B 2p. A shell may have gaps between its marks, so its centre is a mean and needn't be a level. Weight in a distant band can pull a mark far out, and the centre too.", "Densities of states are of both spins, and are converged to about 5%, except beside narrow peaks and in dips. Those at the Fermi level are averaged over about 0.1 eV, so beside a steep edge they take in its tail.", "The rest of the states lies in shells that aren't named, such as most elements' outer s, or in no orbital, as between the atoms. Most metals' empty p shells aren't projected on, so their neighbours' counts and shares take in part of that weight.", "The d shell of Er is wide enough to take in part of the neighbours' states, so its weight in the filled states and at the Fermi level can be too high.", "The remaining notes are on the crystal's structure and ground state.", "Er is calculated as trivalent, with its 4f electrons held in the core, so their moment and levels are left out. Its PAW file is pslibrary's, regenerated with an added f projector that was set by agreement with VASP."], "values": {"filled_shells": {"Er 5d": {"electrons_per_atom": 2.2, "centre_eV": -3.58, "lower_mark_eV": -8.2, "upper_mark_eV": -1.0}, "Ni 3d": {"electrons_per_atom": 8.8, "centre_eV": -2.47, "lower_mark_eV": -4.6, "upper_mark_eV": -0.9}, "B 2p": {"electrons_per_atom": 2.8, "centre_eV": -4.68, "lower_mark_eV": -7.8, "upper_mark_eV": -1.5}}, "states_at_the_fermi_level_per_eV_per_atom": 0.51, "mean_states_per_eV_per_atom_in_ranges_from_the_fermi_level": {"−1.5 to 0 eV": 1.0, "−0.3 to 0 eV": 0.47, "0 to 0.3 eV": 0.48, "0 to 1.5 eV": 0.39}, "shares_at_the_fermi_level_percent": {"Ni 3d": 69, "B 2p": 17, "Er 5d": 6, "the rest": 8}, "states_at_the_fermi_level_per_eV_per_atom_of_its_element": {"Er 5d": 0.3, "Ni 3d": 0.6, "B 2p": 0.28}}, "structure": {"cell": {"a": 13.041, "b": 8.623, "c": 5.709, "beta": 91.44}, "sites": [["Er", "2a", 0, 0, 0], ["Er", "4i", 0.374, 0, 0.6139], ["Ni", "2c", 0, 0, 0.5], ["Ni", "4i", 0.1621, 0, 0.7041], ["Ni", "4i", 0.1828, 0, 0.2704], ["Ni", "4i", 0.3779, 0, 0.127], ["Ni", "8j", 0.0299, 0.2589, 0.6989], ["Ni", "8j", 0.1274, 0.2496, 0.074], ["Ni", "8j", 0.2185, 0.264, 0.6979], ["B", "4g", 0, 0.3838, 0], ["B", "8j", 0.1178, 0.1829, 0.4299], ["B", "8j", 0.246, 0.1045, 0.9743]], "relaxed_in": "r²SCAN", "starting_structure": "a calculated one from the Materials Project"}, "ground_state": {"method": "r²SCAN", "program": "our DFT code", "energy_above_hull_meV_per_atom": 0, "magnetic_order_without_4f_moments": "none"}, "notes_on_the_results": {"notes": ["Within 1.5 eV of the Fermi level the density of states, per eV and atom and averaged over about 0.1 eV, is highest (2.12) at the lower end of that range. Within 1.5 eV of the Fermi level it is lowest (0.32) at +0.75 eV."]}, "run_times": {"this_property": ["Our DFT code, r²SCAN single point with density of states (32 atoms, 150 k-points, 972-point k-mesh for the density of states): 4.0 min on 16 vCPUs (AMD EPYC)."]}}